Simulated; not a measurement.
{"formula": "Y2Rh2Sn3", "space_group": "C2/m", "property": "orbital make-up of the electronic states", "method": {"name": "r²SCAN, with Löwdin's projections of the states", "program": "our DFT code", "known_error": "In our tests on 61 crystals, our DFT code and VASP agreed within 0.05 eV on a centre and 1 point on a share nine times in ten, but another choice of orbitals often changes a share by 10 to 60% of itself, and typically moves a centre by 0.1 eV, or by 0.3 for an early metal's d and 0.7 for a metal's p."}, "notes": ["Our DFT code projects the states on free atoms' orbitals, made orthogonal by Löwdin's method, and our own script averages over energy, so counts and shares are approximate.", "A shell's centre is the mean energy of the middle 80% of its filled states, over all its element's atoms, and its marks are the means around their 10% and 90% points. Its count includes its share of the bonds, so a formally empty shell has one too.", "Energies are from the Fermi level, and states are counted down to −12 eV, or −17 for Y 4d, Sn 5s and Sn 5p. A shell may have gaps between its marks, so its centre is a mean and needn't be a level. Weight in a distant band can pull a mark far out, and the centre too.", "Densities of states are of both spins, and are converged to about 5%, except beside narrow peaks and in dips. Those at the Fermi level are averaged over about 0.1 eV, so beside a steep edge they take in its tail.", "The rest of the states lies in shells that aren't named, such as most elements' outer s, or in no orbital, as between the atoms. Most metals' empty p shells aren't projected on, so their neighbours' counts and shares take in part of that weight.", "The d shell of Y is wide enough to take in part of the neighbours' states, so its weight in the filled states and at the Fermi level can be too high.", "These states are calculated without spin–orbit coupling, which would split Sn 5p."], "values": {"filled_shells": {"Y 4d": {"electrons_per_atom": 2.0, "centre_eV": -2.21, "lower_mark_eV": -6.5, "upper_mark_eV": -0.2}, "Rh 4d": {"electrons_per_atom": 8.5, "centre_eV": -2.53, "lower_mark_eV": -4.1, "upper_mark_eV": -1.2}, "Sn 5s": {"electrons_per_atom": 1.3, "centre_eV": -7.99, "lower_mark_eV": -10.0, "upper_mark_eV": -3.2}, "Sn 5p": {"electrons_per_atom": 2.8, "centre_eV": -3.28, "lower_mark_eV": -6.7, "upper_mark_eV": -0.7}}, "states_at_the_fermi_level_per_eV_per_atom": 0.56, "mean_states_per_eV_per_atom_in_ranges_from_the_fermi_level": {"−1.5 to 0 eV": 0.61, "−0.3 to 0 eV": 0.7, "0 to 0.3 eV": 0.4, "0 to 1.5 eV": 0.5}, "shares_at_the_fermi_level_percent": {"Y 4d": 42, "Sn 5p": 25, "Rh 4d": 23, "Sn 5s": 2, "the rest": 8}, "states_at_the_fermi_level_per_eV_per_atom_of_its_element": {"Y 4d": 0.82, "Rh 4d": 0.45, "Sn 5s": 0.032, "Sn 5p": 0.33}}, "structure": {"cell": {"a": 10.556, "b": 4.312, "c": 7.28, "beta": 113.96}, "sites": [["Y", "4i", 0.3496, 0, 0.2042], ["Rh", "4i", 0.3601, 0, 0.7868], ["Sn", "2a", 0, 0, 0], ["Sn", "4i", 0.1256, 0, 0.4514]], "relaxed_in": "r²SCAN", "starting_structure": "a calculated one from the Alexandria database"}, "ground_state": {"method": "r²SCAN", "program": "our DFT code", "energy_above_hull_meV_per_atom": 73, "magnetic_order": "none"}, "notes_on_the_results": {"notes": ["Within 1.5 eV of the Fermi level the density of states, per eV and atom and averaged over about 0.1 eV, is highest (0.96) at the lower end of that range. Within 1.5 eV of the Fermi level it is lowest (0.29) at +0.50 eV."]}, "run_times": {"this_property": ["Our DFT code, r²SCAN single point with density of states (7 atoms, 486 k-points, 2,890-point k-mesh for the density of states): 36 s on 16 vCPUs (AMD EPYC)."]}}